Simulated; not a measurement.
{"formula": "Cs3CaMg2Cl9", "space_group": "P-3m1", "property": "band gap", "method": {"name": "HSE06, without phonons or spin–orbit coupling, but for the values that name the coupling", "program": "dft"}, "values": {"band_gap_eV": 6.38, "gap_type": "indirect", "valence_top_at": "A", "conduction_bottom_at": "Γ", "least_direct_gap_eV": 6.51, "least_direct_gap_at": "Γ", "band_gap_with_spin_orbit_eV": 6.35}, "structure": {"cell": {"a": 7.268, "c": 8.917}, "sites": [["Cs", "1a", 0, 0, 0], ["Cs", "2d", "1/3", "2/3", 0.3321], ["Ca", "1b", 0, 0, 0.5], ["Mg", "2d", "1/3", "2/3", 0.8411], ["Cl", "3e", 0.5, 0, 0], ["Cl", "6i", 0.1732, 0.8268, 0.6764]], "relaxed_in": "r²SCAN+rVV10", "starting_structure": "a calculated one from the Alexandria database"}, "ground_state": {"method": "r²SCAN+rVV10", "program": "dft", "energy_above_hull_meV_per_atom": 6, "band_gap_eV": 5.77, "magnetic_order": "none"}, "notes_on_the_results": {"notes": ["The gap with spin–orbit coupling is HSE06's, less the 0.03 eV that the coupling takes from the gap in r²SCAN on this structure."], "on_the_method": {"known_error": "In our tests on 19 halides to which it gave over 6 eV, HSE06 was 2 eV narrower than the measured gap on average."}}, "run_times": {"this_property": ["HSE06 single point with band energies (15 atoms, 18 k-points, bands at 2 k-points): 36 s on 16 vCPUs (Intel Xeon).", "r²SCAN single point, 2 runs (15 atoms): 9 s (36 k-points) and 24 s (5×5×5 k-mesh) on 4 vCPUs (Intel Xeon).", "r²SCAN single point with band energies, 2 runs (15 atoms, 36 k-points): 8 s (bands at 6 k-points) and 19 s (bands at 25 k-points) on 4 vCPUs (Intel Xeon).", "r²SCAN+SOC single point with band energies (15 atoms, 36 k-points, with a search for the band edges over many further k-points): 20 s on 16 vCPUs (Intel Xeon).", "Together these used 19 vCPU-minutes.", "Of these, the runs added for a study of the band edges with spin–orbit coupling (methods run: r²SCAN, r²SCAN+SOC) used 9.3 vCPU-minutes.", "A calculation may also rest on runs that weren't added for it."]}}